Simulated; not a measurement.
{"formula": "K2SeS2", "space_group": "Cmc2_1", "property": "relaxed structure and formation energy", "method": {"name": "r²SCAN+rVV10", "program": "dft"}, "notes": ["A learned potential took the relaxation's first steps, and DFT finished it. No distortion of lower symmetry was looked for, except any that an order of spins or orbitals brings, so the crystal may be unstable against one.", "The hull is built from a list of measured and predicted phases of these elements, in the same method. Most of those were relaxed by a learned potential and then loosely by DFT, which in a few left the potential's cell as it was.", "A label such as K1 counts that element's sites, in the structure's order.", "The formation energy is relative to bcc K, trigonal Se and orthorhombic S₈.", "The gap in r²SCAN+rVV10 is typically 20 to 30% too narrow, by our tests."], "values": {"formation_energy_eV_per_atom": -0.974, "energy_above_hull_meV_per_atom": 0, "cohesive_energy_eV_per_atom": 3.11, "band_gap_eV": 1.3, "gap_is_direct": false, "least_direct_gap_eV": 1.34, "density_g_per_cm3": 2.71, "volume_Å3_per_atom": 27.07, "magnetic_order": "none", "dimensions_of_bonding": 3, "is_polar": true, "nearest_neighbours_Å": {"Se–S": 2.24, "K–Se": 3.18, "K–S": 3.19}, "neighbours": {"K1": "6 S (2 at 3.25, 2 at 3.26 and 2 at 3.40 Å), 2 Se at 3.28 and 3.80 Å and 1 K at 3.55 Å [2 more Se at 4.10 Å]", "K2": "2 Se at 3.18 and 3.50 Å and 6 S (2 at 3.19, 2 at 3.28 and 2 at 3.31 Å) [3 more Se at 4.12 to 4.20 Å]", "Se": "2 S at 2.24 Å (102° apart) and 4 K at 3.18 to 3.80 Å", "S": "1 Se at 2.24 Å and 6 K at 3.19 to 3.40 Å"}, "lowest_mixture_of_other_formulas": [{"formula": "K2S3", "space_group": "Cmc2_1", "share_of_atoms": 0.667, "formation_energy_eV_per_atom": -0.972, "structure_is_from": "the Materials Project"}, {"formula": "K2Se3", "space_group": "Cmc2_1", "share_of_atoms": 0.333, "formation_energy_eV_per_atom": -0.957, "structure_is_from": "the Materials Project"}], "energy_above_that_mixture_meV_per_atom": -7}, "structure": {"cell": {"a": 7.349, "b": 9.961, "c": 7.395}, "sites": [["K", "4a", 0, 0.0753, 0], ["K", "4a", 0, 0.3955, 0.2104], ["Se", "4a", 0, 0.2872, 0.6611], ["S", "8b", 0.2374, 0.3417, 0.8372]], "relaxed_in": "r²SCAN+rVV10", "before_relaxation": {"source": "a calculated one, made by putting other elements into a structure from the Materials Project or the Crystallography Open Database and relaxing it with the learned potential PET-OMat", "space_group": "Cmc2_1", "cell": {"a": 7.475, "b": 10.322, "c": 7.604}, "sites": [["K", "4a", 0, 0.0792, 0], ["K", "4a", 0, 0.3967, 0.213], ["Se", "4a", 0, 0.2896, 0.6651], ["S", "8b", 0.2378, 0.3404, 0.8352]]}}, "notes_on_the_results": {"notes": ["Another structure of this formula, one from Alexandria in space group P-1, lies 62 meV per atom above the crystal.", "No moments survive from a start with parallel spins.", "The band gap is indirect, from a point near k = (0.75, 0, 0) to the zone-boundary point k = (0, 1, 0). At their nearest, the two edges' k-points lie 0.21 Å⁻¹ apart. The least direct gap lies at the zone-boundary point k = (0, 1, 0). Here k is in the reciprocal axes of the conventional cell."], "on_the_method": {"known_error": "On compounds with a large volume per atom in our tests, it missed measured formation enthalpies by 0.06 eV per atom and volumes by 1.7% on average. Its competing phases and elements may have used any of our builds. Put on one zero, their energies agreed within 0.13 meV per atom in nine of ten, but about one magnetic run in fifty ended in another state."}}, "run_times": {"relaxation_and_ground_state": ["The learned potential PET-MAD, first guess at the structure, which DFT may not use (10 atoms): 11 s on 4 vCPUs (Intel Xeon).", "r²SCAN+rVV10 single point, 2 runs (10 atoms): 15 s (36 k-points, spin-polarised) and 16 s (144 k-points) on 4 vCPUs (AMD EPYC).", "r²SCAN+rVV10 relaxation (10 atoms, 36 k-points, 7 steps): 19 s on 4 vCPUs (Intel Xeon).", "r²SCAN+rVV10 single point with band energies (10 atoms, 36 k-points, bands at 53 k-points): 9 s on 16 vCPUs (AMD EPYC).", "r²SCAN+rVV10 single point with band energies (10 atoms, 36 k-points, bands at 17 k-points): 8 s on 4 vCPUs (AMD EPYC).", "Together these used 7.0 vCPU-minutes."]}}